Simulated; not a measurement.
{"material": "amorphous SiO₂/largely crystalline HfO₂ with an oxide layer of Be, at 10.9×10¹⁴ cations/cm²", "family": "thinner and thicker dipole layers between amorphous silica and largely crystalline hafnia", "design": {"dopant": "Be", "codopant": null, "share": 50, "cations": 12}, "added_cations_1e14_per_cm2": {"Be": 10.88}, "method": "Learned potentials made this structure. NEP89 quenched the two films, and PET-MAD relaxed them, and then, with every mass set to 25 u, melted the middle of the stack at 5000 K, held it at 3200 K for 4.5 ps, cooled it to 1400 K in 9 ps and then to 100 K, and relaxed it. r²SCAN at 500 eV (PAW, Γ point, dipole correction) then relaxed it for up to 12 steps, towards 0.12 eV/Å. Atoms tagged 0 stayed where the potentials put them, and those tagged 2 moved as one body. The undoped stacks' and crystalline oxides' values were calculated beforehand in the DFT code, with the same PAW files. A threshold shift is the vacuum step of a blank, which is the same stack with a layer of HfO₂, less this stack's. The blank's layer has as many cations as this one. What HSE06 adds to the blank is taken from a blank with eight. No cell was tested for whether bonds still join the silica to the hafnia.", "check_against_measurements": "At this dose the method failed its check. With La, Al and Y, mean shifts from the blank were 0.37 V off, where predicting no shift gives 0.29, though the three came out in the measured order. From the stack with no layer, which wasn't the check's zero, they were 0.20 V off. The measured values were interpolated or scaled from other doses, and the other elements and quantities are unchecked at this one. No measured shift was compared for Be.", "limits": "There is no silicon channel, gate metal or fixed charge, and the layer was put at the interface by hand. The potentials have no explicit long-range electrostatics. PET-MAD's energies favour large dipoles more than r²SCAN's do, so it probably exaggerates differences between layers. The slab's free faces can set its gap. The melt's height is fixed by an assumed volume for each oxide, which the added thickness mostly repeats.", "note": "This is one small glass. Its step scatters from glass to glass by 0.6 to 1.2 V, depending on the layer, so only the mean of many is a prediction. A state's shares are as the DFT code divides it among the atoms, and another division would give other shares.", "zero_of_the_shifts": "The blank only adds HfO₂ to HfO₂, which should shift nothing, yet its vacuum step lies 0.41 ± 0.05 V from that of the stack with no layer, for an unknown cause. So the zero of these shifts is unsure by about that much, and those from the blank were mostly more negative than the measured ones. This layer's mean shift is negative from the blank and positive from the stack with no layer, so the calculation doesn't show which way it moves a threshold.", "threshold_shift_of_all_cells_V": {"mean": -0.054, "standard_error": 0.084, "cells": 128, "mean_from_the_stack_with_no_layer": 0.356}, "r2SCAN": {"vacuum_step_hafnia_less_silica_eV": -2.091, "slab_gap_eV": 3.406, "highest_filled_state_shares": {"Si": 0.04, "O": 0.94, "Hf": 0.0, "Be": 0.02}, "lowest_empty_state_shares": {"Si": 0.0, "O": 0.41, "Hf": 0.59, "Be": 0.0}, "threshold_shift_V": 1.449, "largest_force_left_eV_per_angstrom": 0.11, "dopants": {"Be": {"effective_coordination_number": 3.37, "oxygen_bond_angstrom": 1.578, "share_of_its_oxygens_on_Si": 0.55, "share_of_its_oxygens_on_Hf": 0.48}}, "Si_O_Si_bridges": 36, "oxygens_on_one_Si": 24, "O_O_bonds": 0}, "structure_from_the_learned_potentials": {"cell_angstrom": [10.5, 10.5, 29.0], "elements": "Si Si O O Si O Si O Si Si O O O O O O Si O O Si O O Si O O O O O Si O O O O Si O O Si Si O O Si O Si Si O O Si Si O O O O O O Si O O O O O O O Si O O Si O Si Si O O Si O O O O O O Hf O Hf O O O Hf O O O O O O O Hf O O Hf O O O Hf O Hf Hf Hf Hf O Hf O Hf Hf O Hf O O O O O Hf O O Hf Hf O O Hf Hf O O O O O O O O O Hf Hf O O O Hf O Hf Hf O O O Be Be O Be O Be Be O Be O Be Be O O Be Be O O O Be Be", "tags": "010100001110000111011110010011111110011000011100010101100011100111101110222111122111211111221222111121221221211221212112212121111211122211211112111111111111111111111111", "positions_angstrom": [[4.026, 0.804, 6.464], [3.004, 2.822, 14.063], [7.85, 9.579, 5.617], [8.241, 6.253, 10.23], [6.425, 9.243, 6.375], [7.815, 1.216, 8.831], [9.622, 6.257, 6.293], [5.628, 2.714, 9.111], [5.121, 7.501, 11.332], [3.214, 2.216, 11.015], [9.602, 7.004, 15.559], [0.784, 2.546, 5.772], [5.471, 4.987, 5.824], [0.204, 5.222, 5.592], [9.85, 6.064, 7.911], [6.275, 7.41, 10.13], [7.135, 2.461, 9.7], [1.917, 9.727, 9.612], [6.724, 6.075, 7.885], [6.811, 5.962, 9.47], [10.296, 4.502, 10.13], [3.608, 3.689, 10.515], [8.284, 3.958, 13.667], [9.876, 7.841, 5.946], [8.093, 5.905, 5.783], [5.298, 9.112, 11.362], [2.8, 4.302, 5.712], [1.184, 4.244, 7.785], [9.741, 5.481, 15.988], [7.066, 2.098, 11.255], [1.623, 6.149, 9.508], [2.116, 1.769, 9.894], [4.485, 2.357, 14.712], [4.708, 3.99, 9.386], [5.597, 5.114, 10.091], [3.598, 0.368, 7.997], [8.024, 10.09, 8.741], [2.099, 6.611, 10.999], [0.751, 5.228, 16.633], [4.524, 2.376, 6.307], [1.084, 0.961, 6.076], [5.212, 10.276, 5.991], [9.383, 9.387, 6.187], [10.238, 0.93, 12.586], [6.793, 4.544, 14.061], [4.407, 1.123, 11.017], [1.238, 4.073, 6.173], [2.177, 0.593, 8.786], [4.113, 4.438, 7.964], [5.527, 6.734, 12.664], [6.049, 7.687, 5.976], [3.648, 7.08, 10.82], [2.629, 0.649, 5.595], [8.25, 9.32, 10.155], [6.871, 1.523, 17.29], [6.734, 9.429, 7.977], [9.28, 9.691, 7.792], [1.032, 0.646, 7.663], [7.851, 3.912, 9.524], [1.855, 5.628, 12.243], [1.199, 7.917, 11.347], [10.432, 10.447, 5.494], [4.257, 4.004, 6.407], [6.556, 0.885, 15.821], [2.834, 10.392, 14.467], [1.672, 9.429, 11.176], [10.426, 0.732, 14.21], [0.467, 5.274, 8.805], [4.489, 10.326, 11.999], [7.972, 8.236, 12.257], [2.964, 9.773, 12.051], [6.55, 6.152, 6.29], [5.448, 9.886, 22.694], [7.913, 8.466, 21.351], [2.898, 10.009, 22.807], [0.433, 10.288, 11.735], [8.486, 1.382, 17.195], [0.114, 1.374, 20.763], [8.637, 0.5, 15.24], [10.421, 10.037, 22.85], [9.749, 1.462, 22.497], [1.825, 2.405, 15.02], [0.092, 8.204, 20.74], [5.97, 5.446, 17.992], [9.516, 4.8, 22.364], [1.933, 5.952, 18.838], [0.937, 1.668, 17.389], [9.373, 3.113, 18.987], [4.144, 2.904, 19.044], [0.152, 4.995, 20.63], [3.009, 6.667, 22.735], [7.938, 4.614, 21.18], [2.656, 1.475, 18.489], [0.513, 3.126, 22.644], [8.382, 6.492, 22.825], [6.669, 10.071, 21.124], [5.308, 0.143, 13.347], [6.04, 0.957, 18.504], [3.915, 6.88, 17.594], [5.76, 7.228, 16.622], [5.477, 1.41, 20.888], [4.601, 0.105, 15.227], [4.152, 8.349, 22.245], [1.842, 3.122, 21.118], [8.817, 8.151, 18.858], [2.665, 8.376, 20.831], [1.554, 10.072, 21.201], [8.981, 5.082, 17.406], [4.204, 1.162, 22.498], [9.956, 1.106, 18.683], [3.803, 4.331, 16.724], [9.575, 8.141, 22.402], [0.322, 6.552, 22.706], [5.492, 8.458, 20.603], [2.743, 4.914, 20.89], [7.635, 7.984, 17.221], [5.73, 1.853, 23.506], [4.057, 5.006, 18.726], [5.194, 5.368, 20.566], [8.6, 3.072, 23.206], [6.878, 6.441, 21.308], [1.486, 0.521, 15.681], [7.988, 0.982, 21.776], [1.626, 3.2, 19.119], [4.272, 5.05, 22.399], [5.492, 3.821, 15.637], [8.717, 10.085, 19.292], [10.037, 10.179, 16.543], [7.053, 7.142, 14.791], [3.429, 3.126, 22.568], [1.412, 10.464, 19.186], [6.68, 3.16, 17.121], [8.071, 2.321, 13.862], [5.501, 6.878, 22.682], [2.682, 1.258, 20.976], [1.636, 6.576, 21.137], [7.573, 4.448, 18.862], [1.707, 8.919, 16.48], [5.961, 4.405, 23.186], [0.005, 2.375, 12.038], [2.007, 7.023, 16.942], [5.008, 8.859, 16.0], [0.297, 4.567, 18.559], [6.79, 2.919, 22.266], [3.271, 4.43, 14.083], [5.077, 5.812, 15.25], [0.005, 7.778, 17.959], [8.279, 7.823, 15.686], [0.265, 8.915, 16.939], [7.98, 6.455, 19.544], [8.381, 9.579, 11.668], [2.454, 6.433, 15.073], [10.235, 3.75, 11.538], [8.736, 4.784, 10.483], [8.872, 4.362, 12.191], [2.362, 5.657, 13.653], [9.34, 4.431, 14.822], [5.522, 2.14, 19.492], [6.101, 6.12, 13.948], [3.386, 0.785, 16.851], [8.203, 9.2, 14.758], [7.58, 8.191, 13.711], [3.51, 5.325, 15.416], [2.741, 2.326, 12.55], [6.659, 3.115, 19.914], [8.641, 0.389, 12.465], [7.658, 1.617, 12.489], [7.791, 7.74, 10.758]]}, "structure_after_r2SCAN": {"cell_angstrom": [10.5, 10.5, 29.0], "elements": "Si Si O O Si O Si O Si Si O O O O O O Si O O Si O O Si O O O O O Si O O O O Si O O Si Si O O Si O Si Si O O Si Si O O O O O O Si O O O O O O O Si O O Si O Si Si O O Si O O O O O O Hf O Hf O O O Hf O O O O O O O Hf O O Hf O O O Hf O Hf Hf Hf Hf O Hf O Hf Hf O Hf O O O O O Hf O O Hf Hf O O Hf Hf O O O O O O O O O Hf Hf O O O Hf O Hf Hf O O O Be Be O Be O Be Be O Be O Be Be O O Be Be O O O Be Be", "tags": "010100001110000111011110010011111110011000011100010101100011100111101110222111122111211111221222111121221221211221212112212121111211122211211112111111111111111111111111", "positions_angstrom": [[4.026, 0.804, 6.464], [2.872, 3.073, 13.955], [7.85, 9.579, 5.617], [8.181, 6.315, 10.226], [6.425, 9.243, 6.375], [7.815, 1.216, 8.831], [9.622, 6.257, 6.293], [5.628, 2.714, 9.111], [5.033, 7.662, 11.262], [3.114, 2.334, 10.989], [9.456, 7.336, 15.429], [0.784, 2.546, 5.772], [5.471, 4.987, 5.824], [0.204, 5.222, 5.592], [9.85, 6.064, 7.911], [6.214, 7.509, 10.103], [7.146, 2.479, 9.673], [1.927, 9.77, 9.67], [6.724, 6.075, 7.885], [6.75, 6.082, 9.464], [10.283, 4.576, 10.137], [3.597, 3.767, 10.475], [8.174, 4.167, 13.603], [9.876, 7.841, 5.946], [8.093, 5.905, 5.783], [5.202, 9.274, 11.212], [2.8, 4.302, 5.712], [1.184, 4.244, 7.785], [9.552, 5.819, 15.874], [6.981, 2.177, 11.235], [1.612, 6.198, 9.458], [2.088, 1.822, 9.84], [4.341, 2.541, 14.562], [4.735, 4.009, 9.374], [5.624, 5.136, 10.089], [3.598, 0.368, 7.997], [8.024, 10.09, 8.741], [2.043, 6.68, 10.942], [0.559, 5.576, 16.521], [4.524, 2.376, 6.307], [1.084, 0.961, 6.076], [5.212, 10.276, 5.991], [9.383, 9.387, 6.187], [10.162, 1.029, 12.545], [6.686, 4.784, 13.96], [4.288, 1.242, 11.144], [1.238, 4.073, 6.173], [2.177, 0.593, 8.786], [4.113, 4.438, 7.964], [5.419, 6.958, 12.627], [6.049, 7.687, 5.976], [3.582, 7.179, 10.759], [2.629, 0.649, 5.595], [8.252, 9.343, 10.16], [6.694, 1.937, 17.213], [6.734, 9.429, 7.977], [9.28, 9.691, 7.792], [1.032, 0.646, 7.663], [7.916, 3.876, 9.477], [1.797, 5.696, 12.185], [1.117, 7.963, 11.323], [10.432, 10.447, 5.494], [4.257, 4.004, 6.407], [6.38, 1.218, 15.782], [2.7, 10.798, 14.397], [1.623, 9.47, 11.218], [10.292, 0.939, 14.185], [0.467, 5.274, 8.805], [4.399, 10.389, 12.019], [7.892, 8.364, 12.275], [2.905, 9.757, 12.136], [6.55, 6.152, 6.29], [5.198, 10.352, 22.592], [7.663, 8.933, 21.25], [2.648, 10.476, 22.706], [0.399, 10.35, 11.784], [8.31, 1.845, 17.091], [-0.12, 1.828, 20.671], [8.486, 0.816, 15.224], [10.171, 10.504, 22.748], [9.499, 1.929, 22.396], [1.66, 2.773, 14.918], [-0.173, 8.647, 20.627], [5.788, 5.889, 17.976], [9.266, 5.267, 22.263], [1.716, 6.377, 18.712], [0.774, 2.109, 17.284], [9.165, 3.559, 18.899], [3.937, 3.314, 18.957], [-0.091, 5.45, 20.53], [2.759, 7.133, 22.633], [7.688, 5.081, 21.079], [2.462, 1.908, 18.395], [0.263, 3.592, 22.542], [8.132, 6.959, 22.723], [6.419, 10.537, 21.022], [5.241, 0.105, 13.376], [5.92, 1.376, 18.472], [3.697, 7.168, 17.404], [5.639, 7.531, 16.553], [5.227, 1.877, 20.787], [4.464, 0.376, 15.2], [3.902, 8.815, 22.144], [1.592, 3.588, 21.016], [8.662, 8.587, 18.786], [2.415, 8.842, 20.73], [1.304, 10.539, 21.099], [8.761, 5.497, 17.291], [3.954, 1.629, 22.396], [9.768, 1.532, 18.567], [3.672, 4.623, 16.631], [9.325, 8.608, 22.3], [0.072, 7.019, 22.604], [5.217, 8.938, 20.502], [2.493, 5.38, 20.789], [7.504, 8.347, 17.152], [5.48, 2.319, 23.404], [3.868, 5.403, 18.602], [4.946, 5.824, 20.483], [8.35, 3.539, 23.104], [6.628, 6.907, 21.206], [1.347, 0.9, 15.614], [7.738, 1.449, 21.675], [1.416, 3.648, 19.023], [4.022, 5.516, 22.298], [5.29, 4.074, 15.437], [8.535, 10.528, 19.195], [9.87, 10.59, 16.615], [6.908, 7.442, 14.77], [3.179, 3.593, 22.467], [1.188, 10.894, 19.086], [6.431, 3.554, 16.998], [7.977, 2.523, 13.824], [5.251, 7.345, 22.58], [2.432, 1.724, 20.875], [1.386, 7.043, 21.035], [7.407, 4.889, 18.81], [1.533, 9.286, 16.356], [5.711, 4.872, 23.084], [-0.1, 2.451, 11.95], [1.796, 7.371, 16.771], [4.846, 9.189, 16.085], [0.102, 5.003, 18.45], [6.54, 3.386, 22.165], [3.282, 4.665, 14.03], [4.973, 6.097, 15.183], [-0.163, 8.159, 17.88], [8.151, 8.161, 15.658], [0.16, 9.353, 16.974], [7.789, 6.915, 19.479], [8.319, 9.684, 11.654], [2.325, 6.686, 14.942], [10.176, 3.853, 11.529], [8.698, 4.835, 10.41], [8.815, 4.485, 12.147], [2.306, 5.851, 13.578], [9.19, 4.702, 14.763], [5.321, 2.582, 19.391], [6.005, 6.387, 13.909], [3.24, 1.145, 16.814], [8.057, 9.518, 14.735], [7.453, 8.476, 13.703], [3.415, 5.644, 15.373], [2.539, 2.574, 12.471], [6.418, 3.585, 19.826], [8.57, 0.516, 12.415], [7.633, 1.771, 12.449], [7.757, 7.816, 10.778]]}, "run_times": ["melt and quench of 2 cells with the learned potential PET-MAD, 64 runs (168 atoms): 2,757 to 4,748 s each on 4 vCPUs (AMD EPYC, Intel Xeon).", "r²SCAN relaxation, 128 runs (168 atoms): 110 to 756 s each on 16 vCPUs (AMD EPYC, Intel Xeon).", "HSE06 single point, 4 runs (168 atoms): 396 to 638 s each on 16 vCPUs (AMD EPYC, Intel Xeon)."]}